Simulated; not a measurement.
{"formula": "NaNO2", "space_group": "Imm2", "property": "the elastic constants, and the bulk, shear and Young's moduli", "method": {"name": "small strains, starting from the crystal as relaxed in LAK", "program": "VASP 6.6.1", "run_in": "LAK", "as_run": ["VASP strained the relaxed crystal, in LAK."], "in_general": "The cell is strained slightly along each independent direction, its atoms are relaxed, and the elastic constants are read from the stresses, in the ground state's own method and magnetic order. The moduli are Hill's means for a dense polycrystal at 0 K. They say how a perfect crystal gives at first, and nothing of when it yields or breaks. Our DFT code, VASP or ABINIT gives the forces and stresses, and our own scripts fit the constants to them. Outside our DFT code they also relax the atoms, and they correct VASP's stress for its cutoff."}, "notes": ["VASP strained the relaxed crystal, in LAK."], "caution": "Some of these results are doubtful; see the notes after them.", "values": {"bulk_modulus_in_GPa": null, "shear_modulus_in_GPa": null, "Young's_modulus_in_GPa": null}, "structure": {"cell": {"a": 3.414, "b": 5.34, "c": 5.458}, "sites": [["Na", "2a", 0, 0, 0], ["N", "2a", 0, 0, 0.4629], ["O", "4d", 0, 0.1982, 0.5878]], "relaxed_in": "LAK", "starting_structure": "a measured one from the Crystallography Open Database"}, "notes_on_the_results": {"notes": ["Stiffness: no reliable result. Two cells with opposite strains lie on average 0.18 meV per atom lower than they would if their stress were linear in the strain, so the stresses give no reliable elastic constants. That happens where the atoms are about to shift off their places, and any strain of that kind tips them.", "A linear fit to the stresses all the same gives, in GPa, C₁₁ = 40.8, C₁₂ = 33.0, C₁₃ = 16.5, C₂₂ = 92.9, C₂₃ = 15.8, C₃₃ = 86.7, C₄₄ = 15.3, C₅₅ = 5.3, C₆₆ = 10.0 (atoms relaxed under strains of about 1%, x along a and y in the plane of a and b). Hill's mean of those gives a bulk modulus of 36.5 GPa and a shear modulus of 13.6 GPa. These numbers may be far off, and don't count as results."]}, "run_times": {"this_calculation": ["The learned potential PET-OMat, finite-difference Hessian to precondition DFT's relaxation, 7 runs (4 atoms): 8 to 10 s each on 4 vCPUs, summing to 65 s.", "VASP, LAK relaxation in a fixed cell for the elastic constants, 6 runs (4 atoms, 384 k-points): from 1.9 min (3 steps) to 2.6 min (5 steps) on 16 vCPUs, summing to 14 min.", "VASP, LAK relaxation in a fixed cell for the elastic constants (4 atoms, 384 k-points, 2 steps): 99 s on 4 vCPUs (AMD EPYC).", "Together these used 3.8 vCPU-hours."]}}